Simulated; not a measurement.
{"property": "migration barrier of a dopant or an impurity", "host": "In2O3", "host_structure": "bixbyite", "guest": "Ge", "defect": "interstitial Ge", "charge": 4, "unpaired_electrons": 0, "choice_of_charge": "A rough first look in r²SCAN tried the charges +4, +2 and 0, and set aside 0, for which it had no lowest form that held its carriers. This one was taken as the lowest of the rest over part of the gap. It needn't be the stable one at a given Fermi level.", "definition": "The highest point of the lowest path that was found on which the guest can travel without end in at least one direction, counted from the defect's lowest form (a form is a relaxed local minimum), at a fixed charge and spin. As for diffusion in equilibrium, the path needn't pass through that form, though a guest that starts there has to get out of it first. The guest may take a host atom's site while that atom stays beside it (within 3.3 Å for the lowest form, unless the path has a lower one, and about 4.7 Å on the way, or 0.3 Å more in the larger cell). It leaves out the energy to form the defect, and any trapping at others.", "method": "Plane-wave PAW DFT in our DFT code, on the host's r²SCAN lattice, with the supercell fixed and all atoms free. Forms were relaxed from many starts and joined by climbing-image elastic bands, in r²SCAN at 420 eV, in 80 sites with one mean-value k-point. The search then went on from its low forms and hops in 320 sites with one mean-value k-point. In all it took 141 relaxations and 99 bands in r²SCAN. r²SCAN's barrier is from single points on the deciding structures, at 520 eV with 2×2×2 k-points. HSE06's adds to each of those the change from r²SCAN to HSE06 in the 80-site cell, where both relaxed the forms and the bands. HSE06 had no search of its own. The barrier has no spin polarisation. Single points at 420 eV, with the searches' k-points, then tested the lowest form and the highest saddle against r²SCAN's triplet and, if that lay under 2.5 eV above, against a start with opposite spins. Warnings about magnetism can come from those. A charged cell has a uniform background, and no correction, which would nearly cancel in a barrier. There is no zero-point, thermal, spin–orbit or added dispersion term.", "known_errors": "Against measured barriers of interstitials, r²SCAN missed 13 in covalent semiconductors, mostly silicon, by 0.11 eV on average (at worst 0.75 too low); 5 of H, Li and He in TiO₂, SnO₂ and In₂O₃ by 0.42 eV on average (at worst 1.15 too low); and 10 loosely measured ones, most in nitrides, by 0.43 eV on average (at worst 1.15 too low). HSE06 did about as well. None was of a halogen or in HfO₂, ZrO₂ or Al₂O₃, and a measured barrier can include trapping or be along a harder direction. The search can miss a lower form or path. A second one, with other random starts and twice the effort, moved 3 of 97 barriers by over 0.1 eV. VASP, on the same structures, came within 0.02 eV of 18 r²SCAN barriers of closed-shell defects in hosts with a gap, on average, and 0.11 at worst.", "doubts": ["Some of these results are doubtful; see the notes after them."], "migration_barrier_eV": {"r2SCAN": 1.12, "HSE06": 1.16}, "r2SCAN_barrier_is_for_travel": "in all three dimensions", "directions": {"about": "These are r²SCAN's as relaxed, and those by extent count from form A. Directions and planes are in the conventional cell, and stand for their equivalents, which together may span more dimensions than one path does. All but the lowest had a lighter search, and so are upper bounds.", "r2SCAN_barriers_by_extent_of_travel_eV": {"in all three dimensions": 1.12}}, "path": {"about": "Structures and energies here are r²SCAN's as relaxed, before the final single points, and energies count from form A. A letter stands for all of a form's copies by symmetry, and a hop may be taken either way. Up to five of the lowest forms are listed, with those on the path. Other atoms than those named may lie well off their sites.", "forms": {"A": {"r2SCAN_energy_eV": 0.0, "is": "Ge between the sites. Nearest to the guest are 4 O at 1.73 to 1.77 Å."}, "B": {"r2SCAN_energy_eV": 0.01, "is": "Ge between the sites, with a displaced In atom 3.1 Å from it. Nearest to the guest are 4 O at 1.76 to 1.80 Å."}, "C": {"r2SCAN_energy_eV": 0.05, "is": "Ge between the sites. Nearest to the guest are 4 O at 1.76 to 1.79 Å."}, "D": {"r2SCAN_energy_eV": 0.14, "is": "Ge between the sites, with a displaced In atom 3.0 Å from it. Nearest to the guest are 5 O at 1.79 to 1.93 Å."}, "E": {"r2SCAN_energy_eV": 0.18, "is": "Ge 0.8 Å from a site of In, with a displaced In atom 2.9 Å from it. Nearest to the guest are 4 O at 1.77 to 1.86 Å."}, "F": {"r2SCAN_energy_eV": 0.19, "is": "Ge between the sites. Nearest to the guest are 5 O at 1.81 to 1.94 Å."}, "G": {"r2SCAN_energy_eV": 0.2, "is": "Ge between the sites. Nearest to the guest are 6 O at 1.90 to 2.00 Å."}}, "hops": [{"hop": 1, "between": ["A", "D"], "largest_moves": "Ge by 1.5 Å and In by 1.4 Å", "r2SCAN_energies_along_it_eV": [0.0, 0.31, 0.62, 1.12, 0.56, 0.2, 0.14], "is_the_highest": true}, {"hop": 2, "between": ["D", "C"], "largest_moves": "O by 0.9 Å and Ge by 0.5 Å", "r2SCAN_energies_along_it_eV": [0.14, 0.26, 0.01, 0.02, 0.05]}, {"hop": 3, "between": ["F", "C"], "largest_moves": "In by 0.7 Å and Ge by 0.5 Å", "r2SCAN_energies_along_it_eV": [0.19, 0.25, 0.19, 0.1, 0.05]}, {"hop": 4, "between": ["F", "G"], "largest_moves": "O by 0.4 Å", "r2SCAN_energies_along_it_eV": [0.19, 0.2, 0.22, 0.21, 0.2]}], "a_sequence_of_hops_that_repeats": [1, 2, 3, 4, 4, 3, 2, 1], "at_the_highest_saddle": "Nearest to the guest are 5 O at 1.80 to 2.01 Å."}, "r2SCAN_as_relaxed_by_sites_in_the_supercell_eV": {"80": 1.51, "320": 1.12, "80, for the larger cell's form and saddle": 1.79}, "structures": {"about": "The cells are the host's r²SCAN ones. The atoms are those within 4.5 Å of the guest, in Å from it, as r²SCAN relaxed them. The saddle needn't lie beside the lowest form.", "space_group": "Ia-3 (206)", "conventional_cell_ang": [[10.157, 0.0, 0.0], [0.0, 10.157, 0.0], [0.0, 0.0, 10.157]], "supercell_ang": [[-10.157, 10.157, 10.157], [10.157, -10.157, 10.157], [10.157, 10.157, -10.157]], "lowest_form": ["Ge 0.00 0.00 0.00", "O -0.94 -1.03 1.02", "O 0.94 -1.03 -1.02", "O -1.10 0.96 -0.99", "O 1.10 0.97 0.99", "O 1.39 1.78 -1.53", "O -1.39 1.78 1.53", "In 0.00 2.79 0.00", "In 0.00 -2.87 0.00", "In 2.82 0.48 -0.41", "In -2.82 0.48 0.41", "In 0.13 0.55 -2.85", "In -0.13 0.55 2.85", "O -1.29 -0.95 -3.50", "O 1.29 -0.95 3.50", "O -1.33 -3.28 -1.60", "O 1.33 -3.28 1.60", "O 3.66 -0.51 1.19", "O -3.66 -0.51 -1.19", "In 2.26 -2.21 -2.59", "In -2.26 -2.21 2.59", "O 3.72 -1.02 -1.60", "O -3.72 -1.02 1.60", "O 1.51 -0.60 -3.87", "O -1.51 -0.60 3.87", "O 1.48 -3.75 -1.24", "O -1.48 -3.75 1.24", "O -1.05 4.05 -1.20", "O 1.06 4.05 1.20", "In -2.85 -2.10 -2.54", "In 2.85 -2.10 2.54", "O -1.03 1.87 -3.94", "O 1.03 1.87 3.94"], "highest_saddle": ["Ge 0.00 0.00 0.00", "O 1.20 -1.33 0.15", "O -1.32 1.24 0.15", "O -0.88 -0.99 -1.32", "O 1.24 1.15 0.98", "O 1.03 0.83 -1.51", "O -1.02 -0.86 2.08", "In 2.81 0.11 -0.50", "In -0.17 2.64 -1.16", "In 0.48 0.51 2.81", "In -2.68 0.26 -1.30", "In 0.12 -2.91 -0.88", "O -1.35 1.58 -2.58", "In 0.08 0.20 -3.41", "O -3.61 -0.74 0.26", "O 1.78 -1.04 3.16", "O -1.20 -3.54 0.71", "In 2.37 -2.49 1.66", "O -1.08 1.76 3.22", "In -2.67 -2.28 1.56", "In -2.14 2.83 1.68", "O -0.90 3.97 0.22", "O 3.89 -1.30 0.70", "O 1.57 -4.02 0.32", "O 3.75 -0.76 -2.12", "In 3.01 2.72 1.69", "O 4.14 1.55 0.26"]}, "notes_on_the_results": {"doubts": ["r²SCAN's barrier changed by -0.67 eV from the smaller supercell to the larger, so it may not be converged in the cell's size."]}, "warnings_in_any_run_including_those_set_aside": {"cutoff_below_recommended": "The cutoff of 420 eV is below the recommended 500 eV.", "neb_end_point": "The last end point is at least 0.165 eV higher than another geometry on the same side of the energy maximum, so the barrier from this end point is underestimated.", "barrier_in_doubt": "The path is highest at an end point, so it has no barrier, to the accuracy of force_tolerance.", "lost_moment": "An atom or the cell lost its initial magnetic moment."}, "run_times": ["a first look at one charge, with several r²SCAN relaxations side by side, in our DFT code (81 atoms): 277 s on 16 vCPUs (AMD EPYC).", "a stretch of the search, which is many r²SCAN relaxations and elastic bands, in our DFT code, 2 runs (81 atoms): 1,325 to 5,009 s each on 16 vCPUs (AMD EPYC).", "r²SCAN single point, in our DFT code, 2 runs (81 atoms): 24 to 28 s each on 16 vCPUs (AMD EPYC).", "a stretch of the search, which is many r²SCAN relaxations and elastic bands, in our DFT code, 3 runs (321 atoms): 573 to 6,439 s each on 32 vCPUs (AMD EPYC).", "r²SCAN single point, at the higher cutoff and on the finer mesh, in our DFT code, 4 runs (321 atoms): 574 to 793 s each on 16 vCPUs (AMD EPYC).", "relaxations in r²SCAN and then in HSE06, in our DFT code, 3 runs (81 atoms): 71 to 95 s each on 16 vCPUs (AMD EPYC).", "elastic bands in r²SCAN and then in HSE06, with their ends' relaxations, in our DFT code (81 atoms): 335 s on 16 vCPUs (AMD EPYC).", "HSE06 single point, in our DFT code (81 atoms): 62 s on 16 vCPUs (AMD EPYC).", "r²SCAN single points that test a closed shell against spin-polarised states, in our DFT code (321 atoms): 639 s on 32 vCPUs (AMD EPYC).", "r²SCAN and HSE06 single points that test a closed shell against spin-polarised states, in our DFT code, 2 runs (81 atoms): 333 to 357 s each on 16 vCPUs (AMD EPYC)."]}